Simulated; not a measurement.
{"material": "amorphous SiO₂/largely crystalline HfO₂ with an oxide layer of 75% In and 25% Ti", "family": "dipole layers between amorphous silica and largely crystalline hafnia", "design": {"dopant": "In", "codopant": "Ti", "share": 25}, "added_cations_1e14_per_cm2": {"In": 5.44, "Ti": 1.81}, "method": "Learned potentials made this structure. NEP89 quenched the two films, and PET-MAD relaxed them, and then, with every mass set to 25 u, melted the middle of the stack at 5000 K, held it at 3200 K for 4.5 ps, cooled it to 1400 K in 9 ps and then to 100 K, and relaxed it. r²SCAN at 500 eV (PAW, Γ point, dipole correction) then relaxed it for up to 12 steps, towards 0.12 eV/Å. Atoms tagged 0 stayed where the potentials put them, and those tagged 2 moved as one body. The undoped stacks' and crystalline oxides' values were calculated beforehand in the DFT code, with the same PAW files. A threshold shift is the vacuum step of a blank, which is the same stack with a layer of HfO₂, less this stack's.", "check_against_measurements": "This method missed its check: for six elements, differences between mean shifts were 0.32 V off, where 0.25 was allowed and predicting no change gives 0.44. That supports a large change's direction, and not its size. The other quantities are unchecked. No measured shift was compared for In. Measured with Ti alone, in other stacks: about +0.25 V for 1 nm of its oxide (Maeng et al., Applied Physics Letters 96, 082905, 2010).", "limits": "There is no silicon channel, gate metal or fixed charge, and the layer was put at the interface by hand. The potentials have no explicit long-range electrostatics. PET-MAD's energies favour large dipoles more than r²SCAN's do, so it probably exaggerates differences between layers. The slab's free faces can set its gap. The melt's height is fixed by an assumed volume for each oxide, which the added thickness mostly repeats.", "note": "This is one small glass. Its step scatters from glass to glass by 0.6 to 1.2 V, depending on the layer, so only the mean of many is a prediction. A state's shares are as the DFT code divides it among the atoms, and another division would give other shares.", "zero_of_the_shifts": "The blank only adds HfO₂ to HfO₂, which should shift nothing, yet its vacuum step lies 0.26 ± 0.05 V from that of the stack with no layer, for an unknown cause. So the zero of these shifts is unsure by about that much, and those from the blank were mostly more negative than the measured ones. This layer's mean shift is negative from the blank and positive from the stack with no layer, so the calculation doesn't show which way it moves a threshold.", "threshold_shift_of_all_cells_V": {"mean": -0.043, "standard_error": 0.065, "cells": 127, "mean_from_the_stack_with_no_layer": 0.22}, "r2SCAN": {"vacuum_step_hafnia_less_silica_eV": -1.833, "slab_gap_eV": 3.161, "highest_filled_state_shares": {"O": 0.94, "Si": 0.01, "Hf": 0.01, "Ti": 0.01, "In": 0.03}, "lowest_empty_state_shares": {"O": 0.49, "Si": 0.02, "Hf": 0.04, "Ti": 0.15, "In": 0.3}, "threshold_shift_V": 0.008, "largest_force_left_eV_per_angstrom": 0.115, "dopants": {"In": {"effective_coordination_number": 4.71, "oxygen_bond_angstrom": 2.118, "share_of_its_oxygens_on_Si": 0.3, "share_of_its_oxygens_on_Hf": 0.5}, "Ti": {"effective_coordination_number": 4.77, "oxygen_bond_angstrom": 1.914, "share_of_its_oxygens_on_Si": 0.36, "share_of_its_oxygens_on_Hf": 0.45}}, "Si_O_Si_bridges": 45, "oxygens_on_one_Si": 7, "O_O_bonds": 0}, "structure_from_the_learned_potentials": {"cell_angstrom": [10.5, 10.5, 29.0], "elements": "O Si O O O O O O Si Si O O O Si O O O Si O O Si O O O Si Si O Si Si Si Si O O O O O O Si Si O Si O Si O O O O O Si Si O O O Si O O O Si O O Si O Si O O Si Si O O O O O Hf O O O Hf O O O O O O O O O Hf O Hf O O O O O O O Hf O O O O O Hf O Hf O O O Hf O Hf Hf Hf O O O Hf O Hf Hf O O O Hf Hf O Hf O Hf O O Hf O O O Hf O Hf Hf Hf O Hf O O O O O O O Ti O O In In In O O O O In In O Ti O In", "tags": "110000110001111101010001101100011000100010010101110001001001010101101000212111222211222212122122111221111212222212121111211221222122111112122111111111111111111111111", "positions_angstrom": [[9.024, 4.19, 12.56], [0.856, 1.056, 9.345], [7.84, 9.416, 5.711], [8.157, 5.403, 7.501], [1.144, 0.239, 5.958], [3.814, 4.537, 5.699], [6.499, 8.73, 10.382], [6.669, 0.858, 9.781], [5.002, 1.686, 6.234], [2.759, 5.348, 6.661], [5.724, 2.92, 5.488], [5.906, 9.69, 12.74], [4.337, 10.12, 9.935], [3.203, 0.238, 10.905], [9.24, 4.329, 18.134], [6.116, 7.091, 12.565], [7.448, 3.324, 9.009], [9.845, 5.039, 11.426], [1.737, 1.59, 8.08], [3.35, 10.209, 12.512], [8.158, 5.497, 5.873], [0.932, 2.723, 5.76], [3.029, 6.828, 6.08], [9.309, 4.939, 9.898], [9.735, 8.191, 11.77], [9.995, 9.21, 8.764], [9.81, 8.575, 10.202], [1.984, 2.999, 11.32], [6.322, 9.556, 6.277], [4.019, 7.942, 6.695], [8.679, 4.283, 8.551], [5.122, 5.593, 10.085], [9.995, 6.591, 11.844], [1.177, 5.092, 6.56], [6.14, 9.698, 7.895], [0.122, 8.522, 5.715], [3.169, 1.821, 10.995], [4.744, 5.787, 8.557], [5.435, 4.437, 5.942], [9.903, 0.354, 8.813], [5.247, 5.946, 13.332], [5.652, 0.36, 5.617], [0.051, 3.935, 6.338], [5.503, 4.585, 12.444], [9.838, 3.474, 7.733], [5.302, 3.019, 10.258], [8.956, 8.503, 7.751], [1.69, 10.431, 10.294], [4.59, 9.879, 13.658], [6.215, 2.294, 9.164], [4.578, 7.365, 8.132], [5.369, 8.294, 5.864], [9.338, 4.465, 5.384], [6.68, 8.476, 11.99], [8.583, 6.984, 5.473], [2.973, 9.179, 6.605], [0.764, 2.344, 10.322], [1.333, 9.26, 6.562], [5.412, 1.902, 7.779], [3.127, 4.197, 11.195], [9.041, 8.372, 6.129], [1.643, 2.349, 12.886], [1.845, 1.586, 6.46], [8.251, 8.539, 12.313], [5.596, 4.886, 7.504], [4.737, 4.301, 11.042], [5.911, 9.947, 9.485], [3.397, 1.702, 6.051], [0.281, 9.013, 12.654], [3.217, 5.222, 8.244], [0.969, 8.95, 8.118], [6.674, 5.241, 5.244], [6.408, 7.771, 23.33], [1.824, 2.766, 16.307], [10.364, 6.033, 23.703], [9.218, 6.053, 20.11], [7.75, 9.266, 18.153], [1.28, 2.586, 19.717], [2.306, 9.529, 23.751], [5.111, 9.52, 23.7], [2.625, 4.274, 21.927], [10.406, 4.284, 21.74], [4.014, 9.515, 20.152], [6.562, 2.621, 19.719], [2.307, 6.023, 23.745], [7.881, 0.774, 21.939], [6.407, 0.772, 23.327], [7.553, 9.525, 23.756], [0.177, 4.34, 19.62], [10.412, 0.776, 21.743], [3.977, 3.778, 14.642], [10.357, 2.536, 23.694], [2.631, 0.774, 21.936], [1.286, 9.603, 19.959], [5.162, 7.766, 21.742], [7.884, 7.779, 21.946], [2.777, 9.532, 18.534], [3.184, 6.295, 16.334], [6.717, 4.427, 17.85], [5.154, 4.27, 21.734], [2.301, 2.528, 23.746], [4.394, 2.19, 16.84], [5.468, 0.737, 19.652], [9.24, 9.65, 19.836], [2.705, 2.766, 18.132], [10.414, 7.79, 21.751], [4.05, 2.417, 19.921], [7.878, 4.28, 21.934], [3.745, 6.023, 22.217], [7.548, 2.525, 23.745], [8.996, 6.029, 22.23], [1.157, 4.277, 23.323], [2.69, 6.152, 18.329], [5.16, 0.767, 21.739], [9.573, 1.178, 17.753], [5.11, 6.016, 23.695], [5.378, 7.664, 19.658], [9.236, 2.469, 20.031], [0.119, 7.892, 19.594], [8.016, 5.984, 18.496], [5.106, 2.524, 23.692], [4.105, 7.874, 18.091], [6.629, 7.462, 17.845], [1.163, 7.779, 23.334], [1.158, 0.778, 23.328], [1.2, 6.154, 19.858], [3.747, 9.524, 22.222], [7.553, 6.022, 23.754], [8.991, 2.529, 22.22], [6.549, 5.962, 19.921], [10.363, 9.537, 23.714], [3.741, 2.524, 22.216], [4.088, 4.436, 18.072], [3.965, 6.065, 20.053], [6.547, 9.317, 19.759], [7.986, 2.611, 18.231], [0.638, 4.624, 14.538], [6.403, 4.273, 23.322], [0.161, 0.847, 19.583], [9.0, 9.529, 22.234], [2.632, 7.776, 21.938], [5.368, 4.256, 19.614], [1.837, 0.275, 15.057], [7.033, 0.738, 18.279], [3.69, 6.317, 13.309], [5.804, 5.857, 14.948], [0.787, 4.284, 11.742], [6.691, 9.649, 16.382], [9.163, 7.705, 18.078], [10.474, 3.425, 13.457], [4.237, 8.699, 14.656], [4.562, 0.085, 17.954], [4.994, 7.531, 16.117], [5.423, 3.983, 16.143], [0.932, 0.287, 13.216], [6.956, 2.284, 16.322], [1.554, 7.941, 18.084], [10.039, 1.756, 14.275], [1.765, 0.733, 18.052], [0.384, 1.314, 16.18], [3.178, 1.93, 14.926], [4.888, 0.691, 14.641], [5.819, 0.79, 16.49], [1.565, 4.48, 18.118], [2.546, 5.321, 14.648]]}, "structure_after_r2SCAN": {"cell_angstrom": [10.5, 10.5, 29.0], "elements": "O Si O O O O O O Si Si O O O Si O O O Si O O Si O O O Si Si O Si Si Si Si O O O O O O Si Si O Si O Si O O O O O Si Si O O O Si O O O Si O O Si O Si O O Si Si O O O O O Hf O O O Hf O O O O O O O O O Hf O Hf O O O O O O O Hf O O O O O Hf O Hf O O O Hf O Hf Hf Hf O O O Hf O Hf Hf O O O Hf Hf O Hf O Hf O O Hf O O O Hf O Hf Hf Hf O Hf O O O O O O O Ti O O In In In O O O O In In O Ti O In", "tags": "110000110001111101010001101100011000100010010101110001001001010101101000212111222211222212122122111221111212222212121111211221222122111112122111111111111111111111111", "positions_angstrom": [[8.867, 4.124, 12.324], [0.795, 1.111, 9.309], [7.84, 9.416, 5.711], [8.157, 5.403, 7.501], [1.144, 0.239, 5.958], [3.814, 4.537, 5.699], [6.374, 8.772, 10.375], [6.625, 0.878, 9.797], [5.002, 1.686, 6.234], [2.759, 5.348, 6.661], [5.724, 2.92, 5.488], [5.772, 9.791, 12.714], [4.252, 10.199, 9.826], [3.11, 0.297, 10.793], [8.637, 4.543, 17.828], [5.988, 7.186, 12.545], [7.448, 3.324, 9.009], [9.756, 5.076, 11.354], [1.737, 1.59, 8.08], [3.19, 10.25, 12.363], [8.158, 5.497, 5.873], [0.932, 2.723, 5.76], [3.029, 6.828, 6.08], [9.313, 5.03, 9.817], [9.601, 8.196, 11.758], [9.995, 9.21, 8.764], [9.754, 8.586, 10.2], [1.891, 3.053, 11.244], [6.322, 9.556, 6.277], [4.019, 7.942, 6.695], [8.679, 4.283, 8.551], [5.103, 5.61, 10.086], [9.79, 6.595, 11.864], [1.177, 5.092, 6.56], [6.14, 9.698, 7.895], [0.122, 8.522, 5.715], [3.069, 1.88, 10.883], [4.744, 5.787, 8.557], [5.435, 4.437, 5.942], [9.903, 0.354, 8.813], [5.012, 6.072, 13.206], [5.652, 0.36, 5.617], [0.051, 3.935, 6.338], [5.349, 4.662, 12.442], [9.838, 3.474, 7.733], [5.27, 3.042, 10.254], [8.956, 8.503, 7.751], [1.574, 10.48, 10.277], [4.389, 10.01, 13.52], [6.196, 2.315, 9.165], [4.578, 7.365, 8.132], [5.369, 8.294, 5.864], [9.338, 4.465, 5.384], [6.558, 8.572, 11.98], [8.583, 6.984, 5.473], [2.973, 9.179, 6.605], [0.664, 2.419, 10.251], [1.333, 9.26, 6.562], [5.412, 1.902, 7.779], [3.047, 4.232, 11.127], [9.041, 8.372, 6.129], [1.485, 2.35, 12.776], [1.845, 1.586, 6.46], [8.136, 8.638, 12.289], [5.596, 4.886, 7.504], [4.662, 4.322, 11.012], [5.844, 9.99, 9.456], [3.397, 1.702, 6.051], [0.203, 8.918, 12.658], [3.217, 5.222, 8.244], [0.969, 8.95, 8.118], [6.674, 5.241, 5.244], [5.745, 7.983, 23.01], [1.286, 2.854, 16.029], [9.701, 6.244, 23.384], [8.595, 6.256, 19.799], [7.198, 9.501, 17.902], [0.663, 2.8, 19.416], [1.643, 9.74, 23.431], [4.448, 9.732, 23.38], [1.962, 4.485, 21.607], [9.742, 4.496, 21.42], [3.378, 9.732, 19.834], [5.936, 2.843, 19.434], [1.644, 6.234, 23.425], [7.217, 0.986, 21.619], [5.743, 0.983, 23.007], [6.889, 9.736, 23.437], [-0.442, 4.55, 19.305], [9.748, 0.987, 21.424], [3.499, 3.916, 14.386], [9.693, 2.747, 23.374], [1.967, 0.985, 21.616], [0.677, 9.786, 19.641], [4.498, 7.977, 21.422], [7.22, 7.99, 21.626], [2.187, 9.712, 18.198], [2.614, 6.475, 15.995], [6.119, 4.629, 17.597], [4.491, 4.482, 21.414], [1.637, 2.739, 23.426], [3.909, 2.386, 16.644], [4.834, 0.948, 19.338], [8.626, 9.855, 19.564], [2.103, 2.987, 17.844], [9.75, 8.001, 21.431], [3.42, 2.618, 19.612], [7.214, 4.491, 21.614], [3.082, 6.234, 21.897], [6.884, 2.736, 23.425], [8.332, 6.24, 21.91], [0.494, 4.488, 23.004], [2.068, 6.339, 17.992], [4.497, 0.979, 21.419], [9.003, 1.31, 17.471], [4.446, 6.228, 23.376], [4.762, 7.878, 19.366], [8.624, 2.672, 19.724], [-0.482, 8.089, 19.283], [7.405, 6.2, 18.186], [4.442, 2.735, 23.373], [3.489, 8.036, 17.804], [6.029, 7.696, 17.54], [0.5, 7.99, 23.014], [0.494, 0.989, 23.008], [0.586, 6.354, 19.538], [3.083, 9.736, 21.902], [6.889, 6.233, 23.435], [8.327, 2.74, 21.9], [5.934, 6.188, 19.619], [9.699, 9.748, 23.395], [3.078, 2.736, 21.896], [3.472, 4.654, 17.772], [3.33, 6.275, 19.743], [5.926, 9.52, 19.471], [7.4, 2.818, 17.97], [0.271, 4.699, 14.328], [5.74, 4.484, 23.002], [-0.427, 1.044, 19.3], [8.336, 9.74, 21.914], [1.968, 7.988, 21.619], [4.751, 4.474, 19.314], [1.509, 0.309, 14.96], [6.45, 0.96, 18.056], [3.472, 6.48, 13.045], [5.424, 5.975, 14.842], [0.712, 4.362, 11.686], [6.356, 9.938, 16.093], [8.57, 7.914, 17.791], [10.257, 3.392, 13.293], [3.942, 8.864, 14.502], [4.018, 0.199, 17.617], [4.469, 7.594, 15.922], [4.937, 4.115, 15.87], [0.768, 0.258, 13.045], [6.474, 2.492, 16.061], [0.942, 8.136, 17.757], [9.764, 1.693, 13.973], [1.194, 0.932, 17.804], [-0.088, 1.322, 15.943], [2.746, 2.052, 14.737], [4.53, 0.888, 14.419], [5.371, 0.972, 16.246], [0.939, 4.674, 17.791], [2.145, 5.506, 14.237]]}, "run_times": ["melt and quench of 2 cells with the learned potential PET-MAD, 64 runs (165 atoms): 2,012 to 5,506 s each on 4 vCPUs (AMD EPYC, Intel Xeon).", "r²SCAN relaxation, 127 runs (165 atoms): 102 to 1,129 s each on 16 vCPUs (AMD EPYC, Intel Xeon).", "HSE06 single point, 4 runs (165 atoms): 474 to 1,427 s each on 16 vCPUs (AMD EPYC, Intel Xeon)."]}